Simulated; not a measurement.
{"material": "amorphous SiO₂/largely crystalline HfO₂ with an oxide layer of Tl", "family": "dipole layers between amorphous silica and largely crystalline hafnia", "design": {"dopant": "Tl", "codopant": null, "share": 50}, "added_cations_1e14_per_cm2": {"Tl": 7.26}, "method": "Learned potentials made this structure. NEP89 quenched the two films, and PET-MAD relaxed them, and then, with every mass set to 25 u, melted the middle of the stack at 5000 K, held it at 3200 K for 4.5 ps, cooled it to 1400 K in 9 ps and then to 100 K, and relaxed it. r²SCAN at 500 eV (PAW, Γ point, dipole correction) then relaxed it for up to 12 steps, towards 0.12 eV/Å. Atoms tagged 0 stayed where the potentials put them, and those tagged 2 moved as one body. The undoped stacks' and crystalline oxides' values were calculated beforehand in the DFT code, with the same PAW files. A threshold shift is the vacuum step of a blank, which is the same stack with a layer of HfO₂, less this stack's.", "check_against_measurements": "This method missed its check: for six elements, differences between mean shifts were 0.32 V off, where 0.25 was allowed and predicting no change gives 0.44. That supports a large change's direction, and not its size. The other quantities are unchecked. No measured shift was compared for Tl.", "limits": "There is no silicon channel, gate metal or fixed charge, and the layer was put at the interface by hand. The potentials have no explicit long-range electrostatics. PET-MAD's energies favour large dipoles more than r²SCAN's do, so it probably exaggerates differences between layers. The slab's free faces can set its gap. The melt's height is fixed by an assumed volume for each oxide, which the added thickness mostly repeats.", "note": "This is one small glass. Its step scatters from glass to glass by 0.6 to 1.2 V, depending on the layer, so only the mean of many is a prediction. A state's shares are as the DFT code divides it among the atoms, and another division would give other shares.", "zero_of_the_shifts": "The blank only adds HfO₂ to HfO₂, which should shift nothing, yet its vacuum step lies 0.26 ± 0.05 V from that of the stack with no layer, for an unknown cause. So the zero of these shifts is unsure by about that much, and those from the blank were mostly more negative than the measured ones.", "threshold_shift_of_all_cells_V": {"mean": -1.111, "standard_error": 0.082, "cells": 122, "mean_from_the_stack_with_no_layer": -0.859}, "r2SCAN": {"vacuum_step_hafnia_less_silica_eV": -0.944, "slab_gap_eV": 3.061, "highest_filled_state_shares": {"Si": 0.01, "O": 0.63, "Hf": 0.02, "Tl": 0.34}, "lowest_empty_state_shares": {"Si": 0.01, "O": 0.31, "Hf": 0.07, "Tl": 0.61}, "threshold_shift_V": -0.474, "largest_force_left_eV_per_angstrom": 0.103, "dopants": {"Tl": {"effective_coordination_number": 2.86, "oxygen_bond_angstrom": 2.565, "share_of_its_oxygens_on_Si": 0.44, "share_of_its_oxygens_on_Hf": 0.69}}, "Si_O_Si_bridges": 46, "oxygens_on_one_Si": 5, "O_O_bonds": 0}, "structure_from_the_learned_potentials": {"cell_angstrom": [10.5, 10.5, 29.0], "elements": "Si O O Si Si Si Si O O Si Si O Si O O O O O O Si O O Si O O O O Si O Si O Si O O O O O O Si O O O Si O Si O Si Si O Si O Si Si O O Si O O O O O O O Si O Si O O O O O O O O O Hf Hf Hf O O O Hf O Hf O Hf O Hf Hf Hf O O O Hf O O Hf Hf O O Hf Hf O O O Hf O O Hf O O Hf O O O O O Hf Hf O O Hf O O Hf O O Hf Hf O O O O O O O O O O O Hf O O O Tl O Tl O Tl Tl Tl Tl Tl O O Tl", "tags": "000110000011010101110110011001011111011101001111100011011110010010101010121212222212222122112112112121211122111211212122112212222111211211211122111111111111", "positions_angstrom": [[0.76, 0.581, 5.817], [4.452, 4.374, 7.983], [8.65, 3.185, 6.706], [4.098, 3.505, 11.925], [9.919, 4.948, 10.395], [4.683, 7.5, 6.516], [5.706, 1.906, 5.909], [0.191, 9.733, 6.523], [2.17, 0.05, 5.164], [8.631, 1.666, 6.117], [6.137, 6.837, 10.459], [4.539, 6.911, 10.194], [9.533, 9.768, 7.666], [8.493, 3.112, 15.611], [4.379, 6.017, 5.903], [0.786, 4.371, 11.152], [1.183, 1.844, 6.742], [1.615, 0.488, 10.904], [7.934, 2.568, 12.656], [7.917, 1.541, 11.359], [5.341, 3.475, 5.644], [5.692, 10.111, 9.26], [7.157, 3.945, 11.547], [3.704, 10.429, 7.419], [3.813, 7.754, 7.872], [4.241, 10.074, 11.43], [10.234, 6.567, 10.245], [9.352, 4.511, 7.31], [2.787, 3.875, 6.006], [1.532, 5.059, 12.47], [4.206, 8.718, 5.526], [9.091, 2.416, 16.925], [10.294, 9.994, 9.088], [0.755, 4.799, 13.836], [0.046, 1.706, 16.612], [6.851, 0.321, 11.547], [7.197, 1.58, 5.366], [6.348, 8.306, 11.191], [3.243, 4.311, 9.048], [6.448, 5.466, 11.236], [8.646, 0.603, 7.359], [3.987, 3.892, 10.38], [1.56, 3.396, 6.953], [2.054, 3.38, 8.498], [3.257, 7.176, 9.263], [3.079, 4.53, 12.676], [0.858, 7.543, 10.912], [3.218, 0.808, 11.009], [2.07, 8.067, 9.933], [7.62, 7.162, 7.665], [9.89, 1.242, 5.123], [4.726, 0.668, 8.449], [5.776, 9.797, 10.869], [3.466, 1.996, 12.099], [8.622, 8.436, 7.662], [0.117, 10.358, 10.628], [7.083, 6.838, 9.147], [3.775, 1.33, 9.575], [5.65, 3.523, 12.412], [9.582, 4.357, 8.906], [0.354, 4.46, 6.674], [0.134, 8.921, 11.433], [4.675, 0.869, 5.189], [4.265, 4.461, 6.358], [9.413, 0.874, 11.127], [3.661, 10.243, 5.794], [2.518, 5.753, 9.107], [8.454, 5.859, 7.081], [1.537, 6.694, 12.139], [5.608, 1.663, 7.526], [7.274, 2.71, 10.377], [6.298, 7.531, 6.778], [1.992, 6.574, 18.162], [6.545, 1.573, 23.874], [7.185, 6.755, 18.082], [5.107, 1.572, 22.348], [6.162, 1.697, 18.629], [10.363, 5.068, 22.344], [6.22, 10.321, 22.062], [8.99, 5.066, 23.812], [3.694, 6.828, 21.869], [10.357, 1.572, 22.346], [9.678, 3.537, 18.071], [5.105, 8.574, 22.354], [3.692, 10.325, 21.866], [7.693, 10.321, 23.446], [8.952, 3.312, 21.861], [3.349, 6.799, 19.779], [7.695, 6.82, 23.447], [7.696, 3.317, 23.444], [2.368, 1.518, 20.048], [2.404, 0.043, 18.014], [3.734, 8.577, 23.826], [0.797, 5.031, 18.66], [4.659, 3.133, 18.229], [8.946, 6.822, 21.862], [3.599, 10.322, 19.7], [8.875, 10.404, 19.751], [1.293, 8.572, 23.874], [10.059, 5.0, 20.225], [2.443, 6.822, 23.451], [8.553, 3.458, 19.829], [6.228, 3.32, 22.053], [10.143, 1.648, 20.092], [10.274, 10.185, 18.327], [3.374, 3.284, 19.792], [0.979, 3.32, 22.053], [6.551, 5.068, 23.874], [1.008, 1.412, 18.474], [1.874, 3.325, 18.216], [7.536, 5.211, 20.019], [2.444, 3.32, 23.448], [7.15, 3.454, 18.31], [2.329, 8.603, 19.74], [0.972, 6.822, 22.06], [4.835, 8.546, 20.138], [0.97, 10.323, 22.06], [8.585, 6.978, 19.656], [2.44, 10.323, 23.45], [8.986, 8.572, 23.817], [4.778, 5.027, 20.16], [5.874, 8.393, 18.174], [3.736, 1.572, 23.823], [3.701, 3.318, 21.865], [5.972, 5.102, 18.426], [6.22, 6.823, 22.063], [1.299, 5.069, 23.874], [10.357, 8.573, 22.346], [5.112, 5.069, 22.35], [9.992, 6.763, 18.235], [7.554, 1.551, 20.077], [9.987, 8.544, 20.233], [8.942, 10.323, 21.86], [4.609, 6.774, 18.24], [4.87, 1.586, 20.248], [6.546, 8.571, 23.877], [2.236, 5.023, 20.105], [5.438, 8.563, 16.297], [1.293, 1.575, 23.875], [7.606, 8.904, 19.284], [0.873, 8.4, 18.268], [1.099, 8.641, 16.361], [3.739, 5.071, 23.819], [8.986, 1.567, 23.819], [10.478, 2.501, 13.818], [8.089, 1.225, 17.539], [9.64, 10.022, 15.673], [8.709, 4.626, 11.414], [6.598, 1.903, 14.628], [3.475, 10.093, 15.748], [0.076, 7.063, 14.629], [3.701, 3.438, 15.903], [7.653, 5.528, 15.399], [5.62, 4.957, 16.408], [5.186, 10.43, 18.278], [4.065, 6.748, 15.616]]}, "structure_after_r2SCAN": {"cell_angstrom": [10.5, 10.5, 29.0], "elements": "Si O O Si Si Si Si O O Si Si O Si O O O O O O Si O O Si O O O O Si O Si O Si O O O O O O Si O O O Si O Si O Si Si O Si O Si Si O O Si O O O O O O O Si O Si O O O O O O O O O Hf Hf Hf O O O Hf O Hf O Hf O Hf Hf Hf O O O Hf O O Hf Hf O O Hf Hf O O O Hf O O Hf O O Hf O O O O O Hf Hf O O Hf O O Hf O O Hf Hf O O O O O O O O O O O Hf O O O Tl O Tl O Tl Tl Tl Tl Tl O O Tl", "tags": "000110000011010101110110011001011111011101001111100011011110010010101010121212222212222122112112112121211122111211212122112212222111211211211122111111111111", "positions_angstrom": [[0.76, 0.581, 5.817], [4.452, 4.374, 7.983], [8.65, 3.185, 6.706], [4.015, 3.571, 11.923], [9.9, 4.99, 10.385], [4.683, 7.5, 6.516], [5.706, 1.906, 5.909], [0.191, 9.733, 6.523], [2.17, 0.05, 5.164], [8.631, 1.666, 6.117], [6.115, 6.88, 10.465], [4.516, 6.928, 10.194], [9.533, 9.768, 7.666], [7.828, 3.454, 15.468], [4.379, 6.017, 5.903], [0.752, 4.437, 11.174], [1.183, 1.844, 6.742], [1.589, 0.527, 10.871], [7.843, 2.636, 12.596], [7.871, 1.608, 11.304], [5.341, 3.475, 5.644], [5.673, 10.105, 9.255], [7.119, 3.98, 11.516], [3.704, 10.429, 7.419], [3.813, 7.754, 7.872], [4.215, 10.13, 11.429], [10.216, 6.611, 10.218], [9.352, 4.511, 7.31], [2.787, 3.875, 6.006], [1.459, 5.144, 12.502], [4.206, 8.718, 5.526], [8.352, 2.743, 16.803], [10.278, 10.014, 9.082], [0.66, 4.93, 13.862], [-0.696, 2.004, 16.53], [6.824, 0.375, 11.513], [7.197, 1.58, 5.366], [6.309, 8.344, 11.206], [3.223, 4.34, 9.029], [6.434, 5.521, 11.253], [8.646, 0.603, 7.359], [3.928, 3.965, 10.385], [1.56, 3.396, 6.953], [2.054, 3.38, 8.498], [3.237, 7.193, 9.258], [3.006, 4.592, 12.695], [0.83, 7.596, 10.898], [3.189, 0.858, 10.993], [2.059, 8.094, 9.925], [7.62, 7.162, 7.665], [9.89, 1.242, 5.123], [4.726, 0.668, 8.449], [5.746, 9.836, 10.872], [3.39, 2.059, 12.076], [8.622, 8.436, 7.662], [0.084, 10.412, 10.615], [7.064, 6.869, 9.15], [3.78, 1.361, 9.562], [5.576, 3.591, 12.377], [9.582, 4.357, 8.906], [0.354, 4.46, 6.674], [0.1, 8.973, 11.416], [4.675, 0.869, 5.189], [4.265, 4.461, 6.358], [9.375, 0.939, 11.083], [3.661, 10.243, 5.794], [2.495, 5.78, 9.053], [8.454, 5.859, 7.081], [1.491, 6.766, 12.141], [5.608, 1.663, 7.526], [7.214, 2.767, 10.319], [6.298, 7.531, 6.778], [1.222, 6.895, 18.076], [5.754, 1.886, 23.789], [6.425, 7.078, 18.0], [4.316, 1.884, 22.263], [5.386, 2.007, 18.535], [9.571, 5.38, 22.259], [5.428, 10.633, 21.976], [8.199, 5.379, 23.727], [2.902, 7.14, 21.784], [9.566, 1.884, 22.26], [8.896, 3.859, 17.967], [4.313, 8.886, 22.269], [2.9, 10.638, 21.781], [6.901, 10.633, 23.361], [8.16, 3.624, 21.776], [2.572, 7.105, 19.697], [6.904, 7.132, 23.361], [6.904, 3.629, 23.359], [1.592, 1.816, 19.957], [1.615, 0.311, 17.934], [2.943, 8.89, 23.741], [0.033, 5.339, 18.577], [3.887, 3.457, 18.141], [8.154, 7.134, 21.776], [2.829, 10.632, 19.613], [8.098, 10.706, 19.678], [0.502, 8.885, 23.788], [9.276, 5.309, 20.131], [1.651, 7.134, 23.366], [7.781, 3.763, 19.737], [5.437, 3.633, 21.968], [9.363, 1.958, 19.999], [9.482, 10.49, 18.23], [2.594, 3.595, 19.699], [0.188, 3.632, 21.968], [5.76, 5.38, 23.789], [0.232, 1.703, 18.398], [1.092, 3.624, 18.146], [6.759, 5.527, 19.929], [1.653, 3.632, 23.362], [6.364, 3.768, 18.256], [1.552, 8.911, 19.671], [0.18, 7.134, 21.975], [4.054, 8.859, 20.051], [0.178, 10.635, 21.975], [7.824, 7.282, 19.567], [1.649, 10.635, 23.365], [8.195, 8.884, 23.731], [3.993, 5.337, 20.08], [5.105, 8.708, 18.105], [2.944, 1.885, 23.737], [2.909, 3.631, 21.78], [5.213, 5.426, 18.362], [5.429, 7.135, 21.977], [0.507, 5.382, 23.788], [9.565, 8.885, 22.261], [4.32, 5.382, 22.264], [9.221, 7.077, 18.148], [6.78, 1.839, 19.972], [9.219, 8.852, 20.141], [8.15, 10.635, 21.774], [3.842, 7.082, 18.16], [4.093, 1.911, 20.156], [5.755, 8.883, 23.791], [1.45, 5.34, 20.023], [4.65, 8.875, 16.231], [0.502, 1.888, 23.79], [6.837, 9.223, 19.2], [0.106, 8.708, 18.201], [0.291, 8.951, 16.269], [2.948, 5.383, 23.733], [8.194, 1.879, 23.734], [10.183, 2.683, 13.916], [7.31, 1.586, 17.397], [8.894, 10.249, 15.565], [8.673, 4.668, 11.377], [6.144, 1.961, 14.458], [2.644, 10.344, 15.652], [-0.356, 7.208, 14.472], [3.118, 3.704, 15.75], [7.002, 5.867, 15.406], [4.922, 5.313, 16.317], [4.411, 10.739, 18.201], [3.338, 7.036, 15.561]]}, "run_times": ["melt and quench of 2 cells with the learned potential PET-MAD, 64 runs (156 atoms): 1,839 to 5,260 s each on 4 vCPUs (AMD EPYC, Intel Xeon).", "r²SCAN relaxation, 122 runs (156 atoms): 89 to 1,435 s each on 16 vCPUs (AMD EPYC, Intel Xeon).", "HSE06 single point, 4 runs (156 atoms): 441 to 870 s each on 16 vCPUs (AMD EPYC, Intel Xeon)."]}